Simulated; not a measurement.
{"formula": "Sr2Au3Zn4Ga", "space_group": "P-4m2", "property": "Bader charges", "method": {"name": "r²SCAN, with Bader's analysis of the density", "program": "our DFT code", "known_error": "In our tests on over 100 crystals, our DFT code's and VASP's mean charges of an element differed by 0.01 e in the median, and by about 0.3 e at most, in perchlorates, where our DFT code's match a calculation with all the electrons."}, "notes": ["Sites are numbered by element in the order of the structure's list, and are given only where an element's atoms differ by 0.05 e or more.", "A Bader charge is not an oxidation state: in a salt it's usually smaller, and in an alloy it also counts how the atoms share the space.", "Our own script averages the atoms' charges, and gives any maximum of the density on a bond between two like atoms of a non-metal or metalloid to those atoms.", "Electrons between the atoms, as in an electride, count as an atom's unless the density has a maximum there.", "The values leave out spin–orbit coupling."], "values": {"mean_charges_e": {"Sr": 1.44, "Au": -1.1, "Zn": 0.15, "Ga": -0.2}, "charges_of_unlike_sites_e": {"Au1": -0.96, "Au2": -1.17, "Zn1": 0.27, "Zn2": 0.27, "Zn3": 0.04}, "mean_basin_volumes_Å3": {"Sr": 19.1, "Au": 28.2, "Zn": 16.6, "Ga": 20.8}}, "structure": {"cell": {"a": 4.408, "c": 10.802}, "sites": [["Sr", "2g", 0, 0.5, 0.247], ["Au", "1a", 0, 0, 0], ["Au", "2g", 0, 0.5, 0.6321], ["Zn", "1c", 0.5, 0.5, 0.5], ["Zn", "1d", 0, 0, 0.5], ["Zn", "2g", 0, 0.5, 0.8718], ["Ga", "1b", 0.5, 0.5, 0]], "relaxed_in": "r²SCAN", "starting_structure": "a calculated one from the Alexandria database"}, "ground_state": {"method": "r²SCAN", "program": "our DFT code", "energy_above_hull_meV_per_atom": 16, "magnetic_order": "none"}, "run_times": {"this_property": ["Our DFT code, r²SCAN single point with Bader charges (10 atoms, 432 k-points): 42 s on 4 vCPUs (AMD EPYC)."]}}